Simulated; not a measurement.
{"capacitor": "A film of polar (Pca2₁) HfO₂ (001), 8 cation planes thick, at the polar bulk's lattice, between Ti-ended TiN(111) electrodes, with 1/2 O removed and 1/2 F added for each outermost cation at the top face", "model": "It's a periodic stack at 0 K, which starts as one domain with abrupt, coherent interfaces, though the search may move their outermost anions. One slab of the electrode joins the film's top to the next image's bottom, which shorts the capacitor. The cell's area is 78.5 Å², each plane has 6 of the film's cations, and the electrodes are strained onto it. Unless a change is named, the film starts stoichiometric, with each face ending in half of a plane of O, one for each outermost cation. Polarisation is counted from the cubic fluorite's, with every O kept between its two planes of cations.", "method": "Plane-wave PAW DFT in VASP 6.6.1 at 520 eV, with 2 irreducible k-points, Gaussian smearing of 0.15 eV and no spin. For each face the learned potential PET-MAD proposed structures, from a basin-hopping search of the registry and the outermost atoms' places, at one orientation of the electrode. Where it found several low ones, they were ranked by three DFT steps each, in a film of 6 cation planes whose middle was held as in the bulk. The whole stack's atoms and its third cell vector were then relaxed in r²SCAN+rVV10, with PET-MAD proposing the steps. Every other method is a single point on that structure. A barrier is the distance from the Fermi level to the film's band edge, extrapolated to its outermost cations along the straight line of the electrostatic potential at its middle's atoms, whose slope is the field. In a polar (001) fluorite that line is fitted with a tail from each face, which falls to 31% a plane, so its field is the one that the middle would have without the faces' distortions. r²SCAN+rVV10's edges are those of a crystal that repeats the film's middle, on a Γ-centred mesh and without spin–orbit coupling. Each other method's edges are those, moved by its difference from r²SCAN+rVV10 in the bulk. r²SCAN+rVV10, PBEsol, LDA and RPBE, whose gaps are too small, are each self-consistent in the whole stack, as is TASK, whose gap is wider. The values with HSE06's edges keep r²SCAN+rVV10's potential and Fermi level in the stack. The polarisation is the Berry phase of the crystal that repeats the middle, and the displacement field adds the electrons' response to the film's field, by PBEsol's optical permittivity. A layer's offset is null where it lacks a fifth or more of the bulk's anions. A contact is a pair within 1.2 times the sum of its covalent radii, and isn't a bond where anions lie between two metals.", "known_errors": "These ideal interfaces miss our marks against measured ones, which are rough, oxidised and full of defects. Our 52 barriers with HSE06's edges are a mean of 0.6 eV (28%) off, counting three that we couldn't calculate as wholly wrong, and their changes between electrodes 0.47 eV (94%), with 71% of signs right. In GaN the Fermi level always came out too near the valence band, by up to 1.2 eV. In our own tests, HSE06 in the whole stack differed from its edges alone by a mean of 0.15 eV, and by up to 0.7 (25%). An electrode twice as thick moved two stacks' barriers by up to 0.07 eV (3%), and Quantum ESPRESSO matched VASP's PBEsol barriers to a mean of 0.01 eV (under 1%). The barriers' changes on switching also miss our mark. Eight are a mean of 0.7 eV (130%) from measured ones, which is worse than guessing no change. SrRuO₃'s screening length on BaTiO₃ is 2.1 and 3.4 times two measured ones. An electrode twice as thick moved two stacks' changes by 0.05 eV (14 and 10%). The four built-in voltages that we checked against measurements were a mean of 1.3 V (about 190%) off, and two had the wrong sign. These energies have no measured values to be checked against. Faces of nearly the same energy can have very different barriers, and the search can miss a lower one. Between HfO₂, Hf₀.₅Zr₀.₅O₂ and ZrO₂ on one electrode, beyond the usual shift between those films, 30% of the barriers differed by over 0.25 eV (14% of their mean), and the worst by 2.5 eV, which can reverse the change on switching. So such a difference may come from the face that was found, and not from the film or electrode.", "numerical_checks": {"polarised_upwards": "The relaxation took 10 DFT points, and left a largest force of 0.026 eV/Å. With the faces' tails fitted, r²SCAN+rVV10's voltage across the film, as the top's barrier less the bottom's, is -0.13 V, where a plain line gives -0.22. A single point with spin ended with moments of up to 0.28 µB, on Ti, and an energy 0.073 eV a cell lower. A finer k-mesh moves PBEsol's barriers by up to 0.017 eV (0.4% of its gap), and the voltage across the film from -0.041 to -0.068 V (by 68%). Spin moves r²SCAN+rVV10's barriers by up to 0.022 eV (0.4% of its gap), and the voltage across the film from -0.126 to -0.105 V (by 17%).", "polarised_downwards": "The relaxation took 7 DFT points, and left a largest force of 0.028 eV/Å. With the faces' tails fitted, r²SCAN+rVV10's voltage across the film, as the top's barrier less the bottom's, is 0.05 V, where a plain line gives 0.17. A single point with spin kept some moments, but changed the energy by under 0.005 eV a cell, which is too little to tell whether the stack is magnetic. A finer k-mesh moves PBEsol's barriers by up to 0.028 eV (0.6% of its gap), and the voltage across the film from 0.027 to 0.020 V (by 24%)."}, "the_film's_bulk": {"lattice": "stress-free", "atoms_in_its_cell": 12, "that_cell's_r²SCAN+rVV10_edges_A": [5.221, 5.012, 5.035], "angles_deg": [90.0, 90.0, 90.0], "gaps_eV": {"r²SCAN+rVV10": 4.95, "PBEsol": 4.36, "LDA": 4.28, "RPBE": 4.54, "TASK": 5.82, "HSE06": 6.12}, "the_polar_phase's_r²SCAN+rVV10_polarisation_across_the_film_uC_per_cm2": 54.8, "its_PBEsol_optical_permittivity": 5.0}, "the_electrodes": {"crystal": "rock-salt TiN", "face": "Ti-ended TiN(111)", "r²SCAN+rVV10_bulk_a_b_c_A": [4.222, 4.222, 4.222], "principal_strains_to_fit_the_film_percent": [1.0, 0.7], "atomic_planes": 7, "atoms_in_its_first_plane": {"Ti": 10}}, "on_switching": {"about": "Each polarity has its own lowest interfaces, so these include any change in their bonding or registry, which a real electrode may not follow. The effective screening length is ε₀ times the barrier's change over the displacement field's, and is negative where that bonding outweighs the imperfect screening.", "the_bottom_electrode": {"electron_barrier_with_the_polarisation_pointing_away_less_towards_it_eV": {"r²SCAN+rVV10": -0.19, "PBEsol": -0.22, "LDA": -0.2, "RPBE": -0.2, "TASK": -0.19, "the_methods_agree_in_sign": "yes", "PBEsol_on_a_finer_k-mesh": -0.18, "r²SCAN+rVV10_with_spin": -0.21}, "r²SCAN+rVV10_effective_screening_length_A": -0.016}, "the_top_electrode": {"electron_barrier_with_the_polarisation_pointing_away_less_towards_it_eV": {"r²SCAN+rVV10": 0.37, "PBEsol": 0.28, "LDA": 0.28, "RPBE": 0.31, "TASK": 0.44, "the_methods_agree_in_sign": "yes", "PBEsol_on_a_finer_k-mesh": 0.27, "r²SCAN+rVV10_with_spin": 0.37}, "r²SCAN+rVV10_effective_screening_length_A": 0.03}, "built-in_voltage_as_the_top's_electron_barrier_less_the_bottom's_interpolated_to_no_displacement_field_V": {"r²SCAN+rVV10": -0.04, "PBEsol": -0.01, "LDA": -0.03, "RPBE": -0.05, "TASK": -0.07, "the_methods_agree_in_sign": "too close to tell"}, "mean_of_the_two_electron_barriers_upwards_less_downwards_eV": {"r²SCAN+rVV10": -0.28, "PBEsol": -0.25, "LDA": -0.24, "RPBE": -0.26, "TASK": -0.32, "the_methods_agree_in_sign": "yes"}, "energy_polarised_upwards_less_downwards_J_per_m2": {"r²SCAN+rVV10": -0.2, "PBEsol": -0.2, "LDA": -0.23, "RPBE": -0.16, "the_methods_agree_in_sign": "yes", "PBEsol_on_a_finer_k-mesh": -0.21, "r²SCAN+rVV10_with_spin": -0.21}, "r²SCAN+rVV10_voltage_on_the_top_electrode_that_would_make_both_equally_stable_to_first_order_V": 0.19}, "what_the_change_does": {"about": "These are against the same capacitor with no change. The changed face was searched afresh, so they include any change in its reconstruction or registry, which can outweigh a small change's own effect. The O goes to O₂ and the F comes from F₂ at 0 K, with no zero-point energy or correction of the molecule's binding.", "without_the_change": "It stays polar, with 101% of the bulk's polarisation across its middle.", "polarised_upwards": {"outcome": "It stays polar, with 97% of the bulk's polarisation across its middle.", "shift_of_the_top's_electron_barrier_eV": {"r²SCAN+rVV10": -0.29, "PBEsol": -0.24, "LDA": -0.25, "RPBE": -0.28, "TASK": -0.36, "the_methods_agree_in_sign": "yes"}, "energy_of_the_change_eV_for_each_atom_replaced": {"r²SCAN+rVV10": 0.58, "PBEsol": 0.6, "LDA": 0.62, "RPBE": 0.55, "the_methods_agree_in_sign": "yes", "PBEsol_on_a_finer_k-mesh": 0.59, "r²SCAN+rVV10_with_spin": 0.58}}, "polarised_downwards": {"outcome": "It stays polar, with 98% of the bulk's polarisation across its middle.", "shift_of_the_top's_electron_barrier_eV": {"r²SCAN+rVV10": 0.19, "PBEsol": 0.18, "LDA": 0.17, "RPBE": 0.17, "TASK": 0.19, "the_methods_agree_in_sign": "yes"}, "energy_of_the_change_eV_for_each_atom_replaced": {"r²SCAN+rVV10": 0.9, "PBEsol": 0.92, "LDA": 0.99, "RPBE": 0.81, "the_methods_agree_in_sign": "yes", "PBEsol_on_a_finer_k-mesh": 0.93, "r²SCAN+rVV10_with_spin": 0.92}}}, "polarised_upwards": {"outcome": "It stays polar, with 97% of the bulk's polarisation across its middle.", "between_the_outermost_cation_planes_A": 17.54, "barriers_at_the_bottom_and_top_eV": {"HSE06's edges on r²SCAN+rVV10's line-up": {"for_electrons": [1.52, 1.39], "for_holes": [4.61, 4.74]}, "r²SCAN+rVV10": {"for_electrons": [1.09, 0.97], "for_holes": [3.86, 3.99]}, "PBEsol": {"for_electrons": [0.9, 0.86], "for_holes": [3.47, 3.52]}, "LDA": {"for_electrons": [0.87, 0.79], "for_holes": [3.42, 3.5]}, "RPBE": {"for_electrons": [1.02, 0.92], "for_holes": [3.53, 3.64]}, "TASK": {"for_electrons": [1.47, 1.28], "for_holes": [4.36, 4.55]}, "PBEsol_on_a_finer_k-mesh": {"for_electrons": [0.92, 0.85], "for_holes": [3.46, 3.53]}, "r²SCAN+rVV10_with_spin": {"for_electrons": [1.07, 0.97], "for_holes": [3.88, 3.99]}}, "upward_field_in_the_film_MV_per_cm": {"r²SCAN+rVV10": -0.7, "PBEsol": -0.2, "LDA": -0.4, "RPBE": -0.6, "TASK": -1.1}, "r²SCAN+rVV10_in_the_middle": {"upward_polarisation_of_its_structure_at_no_field_uC_per_cm2": 53.1, "upward_displacement_field_uC_per_cm2": 52.8, "strain_across_the_film_percent": -0.1}, "r²SCAN+rVV10_cation_planes_from_the_bottom": {"height_A": [0.0, 2.48, 5.01, 7.52, 10.04, 12.55, 15.08, 17.54], "cations'_offset_above_their_layer's_anions_A": [null, 0.27, 0.28, 0.28, 0.28, 0.28, 0.28, null], "that_offset_in_the_bulk_A": [0.29, 0.29, 0.29, 0.29, 0.29, 0.29, 0.29, 0.29], "states_at_the_Fermi_level_per_eV_and_cation": [0.24, 0.011, 0.0014, 0.00014, 0.00024, 0.0033, 0.053, 0.27], "cations'_mean_Bader_charge_e": [2.17, 2.65, 2.66, 2.66, 2.66, 2.65, 2.63, 1.68]}, "r²SCAN+rVV10_interfaces": {"bottom": {"outermost_cations_to_the_electrode's_first_plane_A": 2.77, "that_plane's_buckling_A": 0.17, "outermost_non-metals'_heights_beyond_those_cations_A": {"O": [1.37, 1.4, 1.47, 1.51, 1.66, 1.66]}, "contacts_from_the_film_to_the_electrode": [{"pair": "O–Ti", "per_nm2": 22.9, "shortest_and_mean_A": [2.07, 2.16]}, {"pair": "Hf–Ti", "per_nm2": 28.0, "shortest_and_mean_A": [2.91, 3.45]}], "Bader_charge_of_the_electrode's_nearer_half_e_per_nm2": 6.35, "outermost_non-metals'_mean_Bader_charges_e": {"O": -1.4}, "search": "PET-MAD relaxed 192 structures, and DFT tried 4. In J/m² over the chosen one they had 0.00, 0.01, 0.04, 0.10 in r²SCAN+rVV10, roughly, and 0.00, 0.03, 0.03, 0.12 on PET-MAD."}, "top": {"outermost_cations_to_the_electrode's_first_plane_A": 2.6, "that_plane's_buckling_A": 0.16, "outermost_non-metals'_heights_beyond_those_cations_A": {"F": [0.5, 0.51, 0.52], "O": [1.1, 1.18, 1.37]}, "contacts_from_the_film_to_the_electrode": [{"pair": "O–Ti", "per_nm2": 10.2, "shortest_and_mean_A": [2.09, 2.17]}, {"pair": "F–Ti", "per_nm2": 3.8, "shortest_and_mean_A": [2.12, 2.14]}, {"pair": "Hf–Ti", "per_nm2": 29.3, "shortest_and_mean_A": [2.82, 3.33]}], "Bader_charge_of_the_electrode's_nearer_half_e_per_nm2": 4.05, "outermost_non-metals'_mean_Bader_charges_e": {"F": -0.82, "O": -1.42}, "search": "PET-MAD relaxed 192 structures, and DFT tried 4. In J/m² over the chosen one they had 0.00, 0.01, 0.00, 0.07 in r²SCAN+rVV10, roughly, and -0.04, -0.00, 0.00, 0.03 on PET-MAD."}}, "r²SCAN+rVV10_structure": {"formula": "O93Hf48F3Ti40N30", "cell_A": [[5.221, 0.0, 0.0], [0.0, 15.035, 0.0], [0.812, -3.955, 30.029]], "only_these_atoms_are_printed": "those from 0.7 Å inside the outermost cations' planes to 3.7 Å outside", "atoms_x_y_z_A": "Ti 0.82 5.69 -2.86; Ti 3.44 7.20 -2.84; Ti 3.36 4.18 -2.82; Ti 0.67 2.70 -2.77; Ti 0.83 14.77 -2.76; Ti 3.34 1.18 -2.75; Ti 3.43 13.20 -2.75; Ti 0.73 8.70 -2.73; Ti 3.41 10.22 -2.69; Ti 0.79 11.72 -2.69; O 1.72 7.11 -1.66; O 4.34 5.67 -1.66; O 1.64 1.31 -1.51; O 4.09 2.78 -1.47; O 1.49 4.17 -1.40; O 4.09 8.61 -1.37; Hf 2.48 2.65 -0.07; Hf 5.15 10.09 -0.02; Hf 2.56 12.66 -0.02; Hf 5.16 0.10 -0.01; Hf 2.60 7.74 0.05; Hf 5.21 5.07 0.07; Hf 2.48 5.29 17.25; Hf 5.07 2.29 17.37; Hf 2.98 9.94 17.60; Hf 0.31 13.12 17.61; Hf 2.84 0.01 17.66; Hf 0.23 7.91 17.73; F 4.11 11.67 18.03; F 1.51 11.35 18.05; F 4.27 6.16 18.06; O 1.53 6.40 18.63; O 3.43 1.80 18.71; O 0.66 3.34 18.91; Ti 4.31 0.23 20.05; Ti 1.65 1.79 20.06; Ti 1.56 10.72 20.11; Ti 4.19 12.25 20.11; Ti 1.56 4.76 20.15; Ti 4.19 3.25 20.15; Ti 1.60 13.81 20.16; Ti 4.17 6.29 20.17; Ti 4.18 9.19 20.18; Ti 1.58 7.77 20.22; N 2.45 12.26 21.21; N 5.10 1.77 21.22; N 5.05 10.75 21.23"}}, "polarised_downwards": {"outcome": "It stays polar, with 98% of the bulk's polarisation across its middle.", "between_the_outermost_cation_planes_A": 17.53, "barriers_at_the_bottom_and_top_eV": {"HSE06's edges on r²SCAN+rVV10's line-up": {"for_electrons": [1.71, 1.76], "for_holes": [4.43, 4.38]}, "r²SCAN+rVV10": {"for_electrons": [1.29, 1.34], "for_holes": [3.69, 3.64]}, "PBEsol": {"for_electrons": [1.12, 1.14], "for_holes": [3.27, 3.24]}, "LDA": {"for_electrons": [1.06, 1.07], "for_holes": [3.24, 3.23]}, "RPBE": {"for_electrons": [1.22, 1.23], "for_holes": [3.35, 3.34]}, "TASK": {"for_electrons": [1.66, 1.71], "for_holes": [4.18, 4.13]}, "PBEsol_on_a_finer_k-mesh": {"for_electrons": [1.1, 1.12], "for_holes": [3.29, 3.27]}}, "upward_field_in_the_film_MV_per_cm": {"r²SCAN+rVV10": 0.3, "PBEsol": 0.2, "LDA": 0.0, "RPBE": 0.1, "TASK": 0.3}, "r²SCAN+rVV10_in_the_middle": {"upward_polarisation_of_its_structure_at_no_field_uC_per_cm2": -53.9, "upward_displacement_field_uC_per_cm2": -53.8, "strain_across_the_film_percent": -0.1}, "r²SCAN+rVV10_cation_planes_from_the_bottom": {"height_A": [0.0, 2.45, 4.98, 7.49, 10.01, 12.52, 15.04, 17.53], "cations'_offset_above_their_layer's_anions_A": [null, -0.29, -0.29, -0.29, -0.28, -0.28, -0.27, null], "that_offset_in_the_bulk_A": [-0.29, -0.29, -0.29, -0.29, -0.29, -0.29, -0.29, -0.29], "states_at_the_Fermi_level_per_eV_and_cation": [0.3, 0.018, 0.0014, 0.00011, 5.7e-05, 0.00054, 0.012, 0.14], "cations'_mean_Bader_charge_e": [1.9, 2.64, 2.65, 2.66, 2.66, 2.66, 2.65, 2.14]}, "r²SCAN+rVV10_interfaces": {"bottom": {"outermost_cations_to_the_electrode's_first_plane_A": 2.6, "that_plane's_buckling_A": 0.25, "outermost_non-metals'_heights_beyond_those_cations_A": {"O": [0.43, 0.6, 0.6, 0.93, 1.11, 1.39]}, "contacts_from_the_film_to_the_electrode": [{"pair": "O–Ti", "per_nm2": 12.7, "shortest_and_mean_A": [1.97, 2.12]}, {"pair": "Hf–Ti", "per_nm2": 28.0, "shortest_and_mean_A": [2.84, 3.3]}], "Bader_charge_of_the_electrode's_nearer_half_e_per_nm2": 4.0, "outermost_non-metals'_mean_Bader_charges_e": {"O": -1.34}, "search": "PET-MAD relaxed 192 structures, and DFT tried 4. In J/m² over the chosen one they had 0.10, 0.14, 0.13, 0.00 in r²SCAN+rVV10, roughly, and -0.28, -0.27, -0.26, 0.00 on PET-MAD."}, "top": {"outermost_cations_to_the_electrode's_first_plane_A": 2.86, "that_plane's_buckling_A": 0.12, "outermost_non-metals'_heights_beyond_those_cations_A": {"F": [1.04, 1.05, 1.24], "O": [1.32, 1.62, 1.65]}, "contacts_from_the_film_to_the_electrode": [{"pair": "F–Ti", "per_nm2": 5.1, "shortest_and_mean_A": [2.01, 2.14]}, {"pair": "O–Ti", "per_nm2": 10.2, "shortest_and_mean_A": [2.04, 2.1]}, {"pair": "Hf–Ti", "per_nm2": 22.9, "shortest_and_mean_A": [3.07, 3.39]}], "Bader_charge_of_the_electrode's_nearer_half_e_per_nm2": 4.39, "outermost_non-metals'_mean_Bader_charges_e": {"F": -0.83, "O": -1.4}, "search": "PET-MAD relaxed 192 structures, and DFT tried 4. In J/m² over the chosen one they had 0.00, 0.31, 0.15, 0.05 in r²SCAN+rVV10, roughly, and 0.00, 0.00, 0.04, 0.05 on PET-MAD."}}, "r²SCAN+rVV10_structure": {"formula": "O93Hf48F3Ti40N30", "cell_A": [[5.221, 0.0, 0.0], [0.0, 15.035, 0.0], [0.345, -4.92, 30.124]], "only_these_atoms_are_printed": "those from 0.7 Å inside the outermost cations' planes to 3.7 Å outside", "atoms_x_y_z_A": "N 0.39 10.89 -3.70; Ti 1.24 6.39 -2.67; Ti 3.81 7.86 -2.66; Ti 1.20 0.38 -2.66; Ti 3.81 10.91 -2.63; Ti 3.85 4.88 -2.62; Ti 3.80 1.88 -2.60; Ti 1.24 12.39 -2.60; Ti 3.88 13.95 -2.57; Ti 1.26 3.36 -2.55; Ti 1.18 9.35 -2.42; O 2.28 11.05 -1.39; O 1.06 13.95 -1.11; O 3.68 3.74 -0.93; O 3.64 13.65 -0.60; O 1.09 3.77 -0.60; O 0.99 9.07 -0.43; Hf 5.14 7.42 -0.16; Hf 2.50 0.19 -0.13; Hf 2.40 5.21 -0.13; Hf 5.00 2.42 -0.03; Hf 2.73 9.83 0.22; Hf 0.06 12.79 0.24; Hf 2.73 7.56 17.50; Hf 0.11 5.00 17.51; Hf 0.06 0.10 17.53; Hf 2.68 12.50 17.53; Hf 0.09 10.12 17.56; Hf 2.77 2.48 17.56; F 1.86 0.86 18.57; F 4.53 6.63 18.58; F 1.77 6.03 18.77; O 4.34 1.46 18.85; O 0.66 8.92 19.15; O 3.24 13.58 19.18; Ti 4.20 2.98 20.32; Ti 1.54 10.47 20.35; Ti 4.16 12.03 20.35; Ti 1.60 4.42 20.36; Ti 4.18 14.98 20.39; Ti 4.24 9.00 20.40; Ti 1.61 13.51 20.41; Ti 1.60 7.56 20.42; Ti 4.21 5.91 20.45; Ti 1.53 1.52 20.45"}}, "run_times": ["r²SCAN+rVV10 relaxation of the film's bulk crystal in VASP (12 atoms): 678 s on 32 vCPUs (AMD EPYC).", "r²SCAN+rVV10, PBEsol, LDA, RPBE, TASK band edges of the film's bulk crystal in VASP (12 atoms): 100 s on 32 vCPUs (AMD EPYC).", "HSE06 band edges of the film's bulk crystal in VASP (12 atoms): 1,671 s on 32 vCPUs (AMD EPYC).", "r²SCAN+rVV10 Berry phases and PBEsol optical permittivity of the film's bulk crystal in VASP (12 atoms): 1,045 s on 32 vCPUs (AMD EPYC).", "r²SCAN+rVV10 relaxation of an electrode's bulk crystal in VASP (8 atoms): 752 s on 16 vCPUs (AMD EPYC).", "r²SCAN+rVV10 relaxation and single points of a molecule in VASP, 2 runs (2 atoms): 257 to 313 s each on 16 vCPUs (AMD EPYC).", "search for an interface's structure with the learned potential PET-MAD, 4 runs (142 atoms): 451 to 807 s each on 32 vCPUs (AMD EPYC, Intel Xeon).", "first relaxation of a capacitor with the learned potential PET-MAD, 18 runs (178 to 214 atoms): 15 to 42 s each on 8 vCPUs (AMD EPYC, Intel Xeon).", "r²SCAN+rVV10 relaxation of a capacitor in VASP, with steps from PET-MAD, 20 runs (178 to 214 atoms): 2,415 to 13,438 s each on 32 vCPUs (AMD EPYC, Intel Xeon).", "r²SCAN+rVV10 single point of a capacitor in VASP, with Bader charges by critic2, 3 runs (214 atoms): 2,628 to 5,623 s each on 32 vCPUs (AMD EPYC, Intel Xeon).", "PBEsol, LDA, RPBE single points of a capacitor in VASP, 3 runs (214 atoms): 3,607 to 8,331 s each on 32 vCPUs (AMD EPYC, Intel Xeon).", "PBEsol single point of a capacitor in VASP, 3 runs (214 atoms): 2,608 to 4,425 s each on 32 vCPUs (Intel Xeon).", "r²SCAN+rVV10 single point of a capacitor with spin in VASP, 3 runs (214 atoms): 4,770 to 7,418 s each on 32 vCPUs (AMD EPYC, Intel Xeon).", "TASK single point of a capacitor in VASP, 3 runs (214 atoms): 2,573 to 2,703 s each on 32 vCPUs (AMD EPYC, Intel Xeon).", "r²SCAN+rVV10 band edges and Berry phase of a crystal that repeats the film's middle in VASP, 3 runs (12 atoms): 75 to 226 s each on 32 vCPUs (AMD EPYC)."]}